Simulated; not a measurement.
{"formula": "Cs6Au3ClF2", "space_group": "C2/m", "property": "orbital make-up of the electronic states", "method": {"name": "r²SCAN+rVV10, with Löwdin's projections of the states", "program": "our DFT code", "known_error": "In our tests on 61 crystals, our DFT code and VASP agreed within 0.05 eV on a centre and 1 point on a share nine times in ten, but another choice of orbitals often changes a share by 10 to 60% of itself, and typically moves a centre by 0.1 eV, or by 0.3 for an early metal's d and 0.7 for a metal's p."}, "notes": ["Our DFT code projects the states on free atoms' orbitals, made orthogonal by Löwdin's method, and our own script averages over energy, so counts and shares are approximate.", "A shell's centre is the mean energy of the middle 80% of its filled states, over all its element's atoms, and its marks are the means around their 10% and 90% points. Its count includes its share of the bonds, so a formally empty shell has one too.", "What a shell has below the lowest energy that is counted, as in the 2s bands of N, O and F, is left out, so its count can be short.", "Energies are from the valence-band top, and states are counted down to −12 eV, or −17 for Cs 5p. A shell may have gaps between its marks, so its centre is a mean and needn't be a level. Weight in a distant band can pull a mark far out, and the centre too.", "The shares of the highest filled and the lowest empty state are means over any states that are degenerate with them. Those within 0.3 eV can differ, since a flatter band nearby can outweigh that state.", "The empty d shell of Cs isn't projected on, so the other atoms' shares take in part of that weight.", "These states are calculated without spin–orbit coupling, which would split Au 5d and Cs 5p.", "The remaining notes are on the crystal's structure and ground state.", "In our tests on compounds of Rh, Ir, Pd, Pt or Au with oxygen or a halogen, the gap in r²SCAN+rVV10 was typically 30 to 50% narrower than HSE06's, which may itself be too wide."], "caution": "Some of these results are doubtful; see the notes after them.", "values": {"filled_shells": {"Cs 5p": {"electrons_per_atom": 6.0, "centre_eV": -8.64, "lower_mark_eV": -9.1, "upper_mark_eV": -8.2}, "Au 5d": {"electrons_per_atom": 9.9, "centre_eV": -2.2, "lower_mark_eV": -2.7, "upper_mark_eV": -1.7}, "Cl 3p": {"electrons_per_atom": 5.8, "centre_eV": -3.12, "lower_mark_eV": -3.3, "upper_mark_eV": -2.9}, "F 2p": {"electrons_per_atom": 5.8, "centre_eV": -3.62, "lower_mark_eV": -3.9, "upper_mark_eV": -3.5}}, "shares_within_0.3_eV_of_the_valence_band_top_percent": {"Au 5d": 13, "Cl 3p": 1, "the rest": 86}, "shares_within_0.3_eV_of_the_conduction_band_bottom_percent": {"Cl 3p": 1, "F 2p": 1, "the rest": 98}, "shares_of_the_highest_filled_state_percent": {"Au 5d": 12, "the rest": 87}, "shares_of_the_lowest_empty_state_percent": {"the rest": 100}}, "structure": {"cell": {"a": 8.132, "b": 13.012, "c": 8.45, "beta": 105.32}, "sites": [["Cs", "4i", 0.1893, 0, 0.686], ["Cs", "8j", 0.2508, 0.3118, 0.7289], ["Au", "2a", 0, 0, 0], ["Au", "4g", 0, 0.3882, 0], ["Cl", "2d", 0, 0.5, 0.5], ["F", "4h", 0, 0.1741, 0.5]], "relaxed_in": "r²SCAN+rVV10", "starting_structure": "a calculated one from the Alexandria database"}, "ground_state": {"method": "r²SCAN+rVV10", "program": "our DFT code", "energy_above_hull_meV_per_atom": 81, "magnetic_order": "none"}, "notes_on_the_results": {"notes": ["The highest energy at which Cs 5p holds most of the states is −8.19 eV, and the next band begins 4.40 eV above that.", "The rest of the states lies in shells that aren't named, such as most elements' outer s, or in no orbital, as between the atoms. At the valence-band top and conduction-band bottom it is so large that the named shells are a poor description. Most metals' empty p shells aren't projected on, so their neighbours' counts and shares take in part of that weight.", "The remaining notes are on the crystal's structure and ground state.", "The crystal's relaxation moved far from the starting structure."]}, "run_times": {"this_property": ["Our DFT code, r²SCAN+rVV10 single point with density of states (12 atoms, 48 k-points, 567-point k-mesh for the density of states): 68 s on 16 vCPUs (Intel Xeon)."]}}